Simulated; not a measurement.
{"formula": "La3Mg3Ir2Au", "space_group": "P-62m", "property": "Mössbauer parameters", "of": {"nucleus": "197Au"}, "method": {"name": "r²SCAN", "program": "dft", "known_error": "Those of linear gold(I) were 11 to 38% too small, and those of square-planar gold(III) up to 1.9 mm/s off, most of all where the measured one is near zero."}, "notes": ["Spin–orbit coupling is left out, which can move the gradients at and beside Ir and Au. In our tests it moved some heavy elements' by next to nothing, and Bi's in Bi₂Se₃ by over half.", "The line was fitted to shifts from −1.47 to +2.45 mm/s, so one outside that range may be further off."], "values": {"sites": {"Au": {"isomer_shift_mm_per_s": null, "quadrupole_splitting_mm_per_s": 1.32, "Vzz_1e21_V_per_m2": 12.4, "asymmetry": 0, "Vzz_axis": "along c"}}}, "structure": {"cell": {"a": 7.617, "c": 4.151}, "sites": [["La", "3f", 0.4261, 0, 0], ["Mg", "3g", 0.7579, 0, 0.5], ["Ir", "2d", "1/3", "2/3", 0.5], ["Au", "1a", 0, 0, 0]], "relaxed_in": "r²SCAN", "starting_structure": "a calculated one from the Open Quantum Materials Database"}, "ground_state": {"method": "r²SCAN", "program": "dft", "energy_above_hull_meV_per_atom": 0, "magnetic_order": "none"}, "notes_on_the_results": {"notes": ["The parameters are for atoms at rest. Velocities are for the γ ray of 77.3 keV. The splitting has the sign of eQVzz, for the ground level's tabulated quadrupole moment Q of +547 mb (Stone, IAEA, INDC(NDS)-0833, 2021).", "At Au the isomer shift comes out as +6.29 mm/s.", "At Au, a coarser mesh of k-points changes the quadrupole splitting by 0.08 mm/s.", "By Löwdin's projections in the DFT code, Au's d orbitals hold 9.72 electrons, and dxy + dx²−y² − (dxz + dyz)/2 − dz² is −0.03, with z along the axis of Vzz. These counts move charge from anions to cations, so they compare only between sites with like neighbours, and to about 0.03 electron. A positive imbalance makes Vzz more positive, but uneven p orbitals, which aren't counted, often outweigh it.", "The isomer shift is against a source in Pt, from the density at the nucleus by a straight line that is fitted to the measured shifts of 12 sites. It misses those by nearly a fifth of their range, so the shift isn't given as a value."]}, "run_times": {"this_property": ["r²SCAN single point with electric field gradients (9 atoms, 2,420 k-points): 3.5 min on 4 vCPUs (Intel Xeon).", "r²SCAN single point with electric field gradients on a coarser k-mesh as a check (9 atoms, 1,215 k-points): 2.1 min on 4 vCPUs (Intel Xeon).", "r²SCAN single point (9 atoms, 588 k-points): 32 s on 4 vCPUs (AMD EPYC).", "Together these used 25 vCPU-minutes."]}}